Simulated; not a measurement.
{"formula": "BaCu2O4", "space_group": "I4_1/a", "property": "large polarons", "method": {"name": "r²SCAN, by Fröhlich's model and Feynman's solution of it, from the band masses, the Born charges and the vibrations at Γ", "program": "dft", "known_error": "In our tests on six simple semiconductors and halides, the electrons' coupling lay within 20% of the value that follows from measurements in five (listed by Devreese, arXiv:cond-mat/0004497) and was half of it in CuCl (whose measured phonon we took from memory), and holes, edges of d or f bands and compounds of Pb, Bi or Po weren't tested."}, "notes": ["Masses are in electron masses, at the polar phonons' energy from each band edge, and α is the Fröhlich coupling. The model leaves out short-range forces, which can trap a carrier whatever its α.", "Here k is in the reciprocal vectors of the cell that is given.", "The remaining notes are on the crystal's structure and ground state.", "In our tests on oxides and fluorides of Cu or Ag that is beyond divalent, the gap in r²SCAN was typically 45 to 65% narrower than HSE06's, which may itself be too wide."], "caution": "Some of these results are doubtful; see the notes after them.", "values": {"electron_frohlich_coupling": 3.13, "electron_polaron_binding_meV": 108, "electron_polaron_mass_m_e": null, "hole_frohlich_coupling": null, "hole_polaron_binding_meV": null, "hole_polaron_mass_m_e": null, "mean_longitudinal_polar_phonon_meV": 33}, "structure": {"origin_choice": 2, "cell": {"a": 6.27, "c": 9.456}, "sites": [["Ba", "4a", 0, 0.25, 0.125], ["Cu", "8d", 0, 0, 0.5], ["O", "16f", 0.1462, 0.0058, 0.6682]], "relaxed_in": "r²SCAN", "starting_structure": "a calculated one, made by putting other elements into a structure from the Materials Project or the Crystallography Open Database and relaxing it with the learned potential PET-OMat"}, "ground_state": {"method": "r²SCAN", "program": "dft", "energy_above_hull_meV_per_atom": 42, "magnetic_order": "none"}, "notes_on_the_results": {"notes": ["ε∞ is 8.25 and ε₀ is 12.7, and 1/ε∞ − 1/ε₀, as a mean over directions, is 0.0440. The longitudinal polar modes that screen most lie between 17 and 84 meV. One mean stands for them only roughly.", "Electrons, at a point near k = (0.4, 0.27, 0): the conductivity mass is 11, and α uses ⟨√m⟩² = 11. Summed over the polar modes, α is 3.13, and with a mean phonon of 33 meV the length √(ħ/2mω) is 3.3 Å. The polaron is bound by 108 meV, and its mass is 23. By direction and band, the masses run from about 5.2 to 35 or more, so one mass stands for them only roughly. So heavy a carrier, with so short a length, may really be a small polaron, which this model doesn't describe. Many carriers would lie further from the edge than the band was followed, so the conductivity mass and the polaron's mass are rough. The band is no ellipsoid, and by a rough estimate its warping could change the polaron's mass by over a fifth. So the polaron's mass counts as no value.", "Holes, at a point near k = (0.33, 0.57, 0): the conductivity mass is 4.4, and α uses ⟨√m⟩² = 4.6. Summed over the polar modes, α is 2.01, and with a mean phonon of 33 meV the length √(ħ/2mω) is 5.0 Å. The polaron is bound by 67.8 meV, and its mass is 6.8. So heavy a carrier, with so short a length, may really be a small polaron, which this model doesn't describe. Many carriers would lie further from the edge than the band was followed, so the conductivity mass and the polaron's mass are rough. None of these numbers for the holes counts as a value, since in r²SCAN another valley at Γ, or a flat stretch of the band, lies within 0.05 eV of their edge, and the model leaves that out.", "Each band within 0.12 eV of an edge is calculated out to 0.4 Å⁻¹ from it, and interpolated smoothly between the calculated directions. The conductivity mass is from the carriers' mean squared speed in those bands, by Boltzmann's weights. Their kT is set to two fifths of the phonons' energy, so that a parabolic band's current would be carried at that energy.", "For the coupling and the range of masses, a band is taken as a parabola in each direction, which understates α and the polaron's mass where it flattens further out. Where it doesn't reach the phonons' energy, the parabola is fitted where it comes nearest to that, and is rough. In the coupling, a split-off band counts by its Boltzmann factor at 300 K, or is left out if it's over 0.04 eV away and flat in some direction. A polaron's mass is the conductivity mass times the factor that Feynman's whole solution gives for the ellipsoid that best fits its band.", "With so narrow a calculated gap, ε∞ and a light band's mass can be far off, and the polarons' values with them.", "The remaining notes are on the crystal's structure and ground state.", "The crystal lies 42 meV per atom above another structure of this formula, one from our own calculations in space group Cmmm."]}, "run_times": {"this_property": ["r²SCAN DFPT Γ-point phonons, permittivity and Born charges with their ground state (14 atoms, 5×5×5 k-mesh, further k-points of its own for the field's response): 47 s on 16 vCPUs (AMD EPYC).", "r²SCAN single point with band energies, 2 runs (14 atoms, 4×4×4 k-mesh): 18 s (bands at 196 k-points) and 20 s (bands at 197 k-points) on 16 vCPUs (AMD EPYC).", "r²SCAN single point with band energies, 4 runs (14 atoms, 4×4×4 k-mesh): from 8 s (bands at 1 k-point) to 8 s (bands at 3 k-points) on 4 vCPUs (AMD EPYC), summing to 32 s.", "Together these used 25 vCPU-minutes."]}}